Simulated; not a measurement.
{"material": "amorphous Si₆₉Y₂₃La₈ oxide", "family": "silicate, aluminate and oxynitride glasses", "design": {"Al": 0, "Mg": 0, "Sr": 0, "La": 8, "Y": 23, "Sc": 0, "Ta": 0, "Ti": 0, "nitrogen": 0}, "nominal_atomic_percent": {"Si": 24.25, "Y": 8.08, "La": 2.81, "O": 64.85}, "method": "A learned potential (a NEP fitted to r²SCAN) cooled 16 melts of about 401 atoms from 3936 K at 7 K/ps in LAMMPS. Anions were kept from pairing in the melts, and any percentage of N in the name is of the anions. The densities and neighbours are the potential's, at 300 K, over the 16 that stayed amorphous. The mean coordination counts the anions around a cation, which lie within 3.2 Å of La, 2.1 Å of Si and 3 Å of Y. The neighbours are counted in the same way. The rest are means over small cells, which the potential quenched faster. r²SCAN in the DFT code relaxed the atoms without spin, in a cell whose volume the potential had set, and HSE06 was run on the result. A gap lies between a cell's highest filled and lowest empty levels at Γ, so tail and defect states count. The formation energy is from the elements' crystals and O₂ and N₂ molecules, with no correction. The quench is many orders of magnitude faster than any real melt's, and the glass has no hydrogen or pores, so a deposited film may be denser or lighter. This composition may crystallise or unmix when it is really melted.", "check_against_measurements": {"summary": "This method's density was compared with 56 measurements on bulk silicate, aluminate and oxynitride glasses, of which 23 were new after the potential's last refit. It was 4% low on average and 11% low at worst, in the only glass with Ta, and a change between two glasses was off by 3.7% (root mean square). Only one glass had Ti, and every one with nitrogen also had Mg, Sr, Sc, Y or La. The number density is the same quantity over the known mean mass, so it has the same errors. No deposited film was compared, and nor was any gap, formation energy or coordination number.", "properties": {"density": {"bar": "met", "least_change_taken_as_resolved": "8%"}, "number density": {"bar": "met", "least_change_taken_as_resolved": "8%"}}}, "density_g_per_cm3": {"mean": 3.25, "standard_error": 0.013}, "atoms_per_nm3": {"mean": 69.16, "standard_error": 0.249}, "mean_coordination": {"mean": 4.789, "standard_error": 0.009}, "formation_energy_ev_per_atom": {"mean": -3.171, "standard_error": 0.009}, "r2scan_gap_ev": {"mean": 4.503, "standard_error": 0.193}, "hse06_gap_ev": {"mean": 5.735, "standard_error": 0.105}, "each_glass_density_g_per_cm3": [3.286, 3.218, 3.294, 3.307, 3.297, 3.232, 3.128, 3.192, 3.254, 3.268, 3.218, 3.237, 3.233, 3.26, 3.229, 3.344], "neighbours": {"La": {"O": {"number": 6.989, "distance_angstrom": 2.576}}, "Si": {"O": {"number": 4.005, "distance_angstrom": 1.631}}, "Y": {"O": {"number": 6.37, "distance_angstrom": 2.361}}}, "small_cells": {"asked": 6, "relaxed": 6, "with_hse06": 6, "whose_relaxation_ended_early": 0, "with_crystalline_order": 0}, "run_times": ["a learned potential's quench at 7 K/ps in LAMMPS, 4 melts to a run, 4 runs (401 atoms): 4,152 to 4,268 s each on 4 vCPUs (AMD EPYC).", "a learned potential's quench of 6 small cells in LAMMPS (77 atoms): 247 s on 4 vCPUs (AMD EPYC).", "r²SCAN relaxation, 6 runs (77 to 82 atoms): 36 to 74 s each on 16 vCPUs (AMD EPYC, Intel Xeon).", "r²SCAN single point, 6 runs (77 to 82 atoms): 6 to 11 s each on 16 vCPUs (AMD EPYC, Intel Xeon).", "HSE06 single point, 6 runs (77 to 82 atoms): 11 to 22 s each on 16 vCPUs (AMD EPYC, Intel Xeon)."]}